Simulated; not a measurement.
{"formula": "Sc2ZrFe", "space_group": "Cmcm", "property": "magnetic ground state among collinear orders", "method": {"name": "r²SCAN", "program": "dft", "known_error": "On metals of V to Ni other than oxides and halides in our tests, it told rightly whether a magnet has a net moment or is an antiferromagnet in 82 of 96, made strong magnets' net moments 14% too large on average, and gave moments to 13 of 22 that have no magnetic order. Its competing phases and elements may have used any of our builds. Put on one zero, their energies agreed within 0.13 meV per atom in nine of ten, but about one magnetic run in fifty ended in another state."}, "notes": ["The moments are spins alone, and a site's is that within a sphere whose radius is about 0.4 of its atom's shortest bond.", "r²SCAN puts the magnetic metals Cr, Fe and Co too low in energy beside many of their compounds, so one that has been made can seem unstable, most of all where that element is among its competing phases.", "Plain r²SCAN's moments in the antiferromagnetic metals that we tested were about right where the measured ones are large, but 1 to 2 μB too high where those are about 2 μB or less. Plain r²SCAN also gives moments, small or large, to many metals that have no magnetic order."], "caution": "Some of these results are doubtful; see the notes after them.", "values": {"magnetic_order": "antiferromagnetic", "kind_of_order_is_decided_in_this_method": true, "net_moment_μB_per_formula_unit": 0.0, "site_moments_μB": {"Sc": [0.08, -0.08], "Zr": [0.33, -0.33], "Fe": [1.98, -1.98]}, "list_of_orders": [{"order": "the ground state's order (spins opposed in none of the Fe–Fe pairs at 3.43 Å, all at 4.66 Å and none at 5.76 Å)", "energy_meV_per_magnetic_atom": -77}, {"order": "spins opposed in none of the Fe–Fe pairs at 3.43 Å, all at 4.66 Å and all at 5.76 Å", "energy_meV_per_magnetic_atom": -54}, {"order": "spins opposed in none of the Fe–Fe pairs at 3.43 Å, half at 4.66 Å and none at 5.76 Å", "energy_meV_per_magnetic_atom": -36}, {"order": "spins opposed in none of the Fe–Fe pairs at 3.43 Å, half at 4.66 Å and all at 5.76 Å", "energy_meV_per_magnetic_atom": -28}, {"order": "parallel spins on Fe", "energy_meV_per_magnetic_atom": 0}, {"order": "spins opposed in all of the Fe–Fe pairs at 3.43 Å, half at 4.66 Å and half at 5.76 Å", "energy_meV_per_magnetic_atom": 63}]}, "structure": {"cell": {"a": 3.442, "b": 11.131, "c": 8.571}, "sites": [["Sc", "8f", 0, 0.1391, 0.0634], ["Zr", "4c", 0, 0.4335, 0.25], ["Fe", "4c", 0, 0.761, 0.25]], "relaxed_in": "r²SCAN", "starting_structure": "a calculated one from the Alexandria database"}, "ground_state": {"method": "r²SCAN", "program": "dft", "energy_above_hull_meV_per_atom": 96}, "notes_on_the_results": {"notes": ["By their coarse meshes of k-points, the list's energies can be several meV off.", "Spins are parallel out to 3.44 Å, and opposed in all of the Fe–Fe pairs at 4.62 Å and in none at 5.83 Å. The spins form alternating (001) layers, 4.3 Å apart.", "This is the lowest state found from 17 collinear starts. The list's distances and energies, per Fe, are from rougher runs with fewer k-points, on the structure relaxed from parallel spins. With the two compared states relaxed and with the full k-points, this state lies 86 meV per Fe below the state whose large Fe spins are parallel. The list leaves out further states, from −10.1 up."]}}